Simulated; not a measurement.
{"formula": "Ca2P2Se6", "space_group": "P2_1/c", "property": "refractive index and optical absorption", "method": {"name": "r²SCAN by independent particles, moved to HSE06's gap, without excitons, local fields, phonons or spin–orbit coupling", "program": "dft", "known_error": "In our tests on 54 crystals with direct gaps over 1.2 eV, it missed the refractive index measured below the gap by 3% on average, while Abbe numbers were about a quarter too high, and absorption near the edge was often only half the measured."}, "notes": ["The onsets share the error of HSE06's gap. In our tests on 150 semiconductors to which it gave 1 to 4 eV, HSE06 missed the measured gap by 0.3 eV on average, and was up to about 1 eV too narrow in ionic ones.", "Coordinates of k are in the reciprocal axes of the conventional cell.", "The remaining notes are on the crystal's structure and ground state.", "The gap in r²SCAN is typically 20 to 30% too narrow, by our tests."], "caution": "The crystal's structure or ground state is in some doubt; see the notes after the results.", "structure": {"cell": {"a": 6.897, "b": 7.575, "c": 11.697, "beta": 124.04}, "sites": [["Ca", "4e", 0.2145, 0.1154, 0.2529], ["P", "4e", 0.1289, 0.6064, 0.0636], ["Se", "4e", 0.0947, 0.1898, 0.9352], ["Se", "4e", 0.2737, 0.7011, 0.9493], ["Se", "4e", 0.3877, 0.0127, 0.7631]], "relaxed_in": "r²SCAN", "starting_structure": "a measured one from the Crystallography Open Database"}, "values": {"refractive_index_at_long_wavelengths": 2.5, "electronic_permittivity": 6.27, "refractive_index_at_589_nm": 2.67, "refractive_index_at_589_nm_by_polarisation": {"along b": 2.63, "at 22° from a": 2.66, "at 12° from c": 2.72}, "birefringence_at_long_wavelengths": 0.081, "birefringence_at_589_nm": 0.093, "abbe_number": 12, "onset_of_direct_absorption_at_1_per_μm_eV": 3.33, "onset_above_band_gap_eV": 0.14, "onset_of_direct_absorption_at_10_per_μm_eV": 3.49, "direct_absorption_at_589_nm_per_μm": 0, "efficiency_of_an_ideal_solar_cell_0.5_μm_thick_by_direct_absorption_percent": 2.2}, "ground_state": {"method": "r²SCAN", "program": "dft", "energy_above_hull_meV_per_atom": 0, "magnetic_order": "none"}, "notes_on_the_results": {"notes": ["Every transition is moved up by 0.59 eV, which makes the least direct gap 3.21 eV, as in HSE06. The band gap in HSE06 is 3.19 eV, and without phonons nothing is absorbed between the two.", "The transition across r²SCAN's least direct gap, at the zone-boundary point k = (0.5, 0, 0), is weak: its Kane energy 2|p|²/m is 0.23 eV, as a mean over polarisations. The first transition at that point whose mean Kane energy is 1 eV or more lies 0.33 eV higher.", "Some polarisation reaches 1 per μm at 3.24 eV, and at 3.37 eV all of them do, a spread of 0.14 eV. The first polarisation lies along b and the last at 5° from a, 90° apart.", "Up to 10 eV, the mean ε₂, smoothed, has peaks of 9.2 at 4.8 eV, 10 at 6.0 eV and 6.4 at 8.6 eV.", "Sunlight (AM1.5G) offers 1.1 mA/cm² above the band gap of 3.19 eV, of which a film 500 nm thick on a mirror, with no reflection at its front, absorbs 0.8. With only the radiative loss of a perfect absorber with that gap, a film's efficiency would be 2.2%.", "The remaining notes are on the crystal's structure and ground state.", "Learned potentials relaxed some other structures of this formula and put them higher, and DFT didn't calculate them, so one may still be lower."]}, "run_times": {"this_property": ["HSE06 single point with band energies (20 atoms, 24 k-points, bands at 5 k-points): 33 s on 32 vCPUs (AMD EPYC).", "r²SCAN single point with independent-particle optics, 2 runs (20 atoms, 36 k-points): 42 s (1 k-point for the optics, 61 empty bands) and 13 min (112 empty bands) on 4 vCPUs (AMD EPYC).", "Together these used 73 vCPU-minutes."]}}